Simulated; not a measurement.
{"formula": "Zr8Pd3Zn", "space_group": "P4/mmm", "property": "optical response and colour of a metal", "method": {"name": "r²SCAN", "program": "dft", "known_error": "In our tests on 21 metals, its reflectance near 633 nm missed the measured one by 4 percentage points in the median, but by 19 to 28 in copper, TiN and AuAl₂, and in an earlier test by 38 in VN."}, "notes": ["The spectrum is that of independent particles, without local fields or spin–orbit coupling. The free electrons' damping isn't calculated, but taken as 0.1 eV. The transitions between bands are smeared by 0.1 eV, and their lifetimes, which would smooth peaks and dips, are left out.", "A reflectance is a flat surface's at normal incidence, and the colour is that of its mirror reflection in daylight. They and ε are means over polarisations. The film is free-standing and has that mean ε, and the sunlight is AM1.5G. The sphere is far smaller than the wavelength, and a value for a range is a mean over photon energy.", "The lowest plasmon is taken as the first energy at which ε₁ rises through zero with an ε₂ under 2, or under 5 if that zero is sharp. The strongest peak of energy loss can lie far higher. Over 8 eV ε₁ often grazes zero, so the plasmon can be many eV wide, and another zero could have counted. Its energy hasn't been tested against measurement."], "structure": {"cell": {"a": 3.325, "c": 21.784}, "sites": [["Zr", "2g", 0, 0, 0.171], ["Zr", "2g", 0, 0, 0.3276], ["Zr", "2h", 0.5, 0.5, 0.0781], ["Zr", "2h", 0.5, 0.5, 0.4215], ["Pd", "1a", 0, 0, 0], ["Pd", "2h", 0.5, 0.5, 0.2492], ["Zn", "1b", 0, 0, 0.5]], "relaxed_in": "r²SCAN", "starting_structure": "a guess, made by putting other elements into another crystal's structure, and relaxing or resizing it with learned potentials"}, "values": {"unscreened_plasma_energy_of_free_electrons_eV": 3.65, "least_unscreened_plasma_energy_over_polarisations_eV": 2.78, "polarisation_of_plasmon_and_onset": "across c", "lowest_plasmon_eV": 13.19, "interband_onset_eV": null, "reflectance_percent": {"450 nm": 60, "550 nm": 60, "633 nm": 62, "650 nm": 62}, "permittivity_at_633_nm": {"ε1": -4.2, "ε2": 28}, "interband_ε2": {"0.5 eV": 56, "0.75 eV": 40, "1 eV": 40, "1.25 eV": 31, "1.5 eV": 32, "2 eV": 27, "3 eV": 13, "5 eV": 10}, "plasmonic_quality_−ε1/ε2_at_633_nm": 0.15, "colour_CIELAB": {"L*": 82, "a*": 2, "b*": 0, "C*": 2}, "sunlight_absorbed_by_an_opaque_piece_percent": 39, "daylight_through_a_10_nm_film_percent": 18, "width_of_hyperbolic_range_eV": 0.0, "absorption_of_a_small_sphere_in_water_um2_per_um3": {"400 to 700 nm": 13, "700 to 1350 nm": 4.0}, "mean_interband_ε2_from_800_to_2500_nm": 37}, "ground_state": {"method": "r²SCAN", "program": "dft", "energy_above_hull_meV_per_atom": 0, "magnetic_order": "none"}, "notes_on_the_results": {"notes": ["The free electrons' plasma energy is 3.65 eV (4.0 across c and 2.8 along c). The plasmon is given for light polarised across c, where the crystal conducts best. That polarisation's ε₁ first rises through zero at 0.75 eV, but with an ε₂ of 35 that is too damped to count as a plasmon. The lowest zero that is sharp, or has little loss, is the plasmon at 13.19 eV.", "Up to 8 eV, the mean ε₂ of the transitions between bands has a local peak of 14 at 4.6 eV. For light polarised across c, the ε₂ of the transitions between bands is already over 1 at 0.3 eV, the lowest energy that is looked at, so no onset is given. A clear window, in which it stays under 1 just above the plasmon, is looked for only where the plasmon lies under 5 eV.", "Between 0.5 and 5 eV, a small sphere of it in water absorbs with its most prominent peak at 3.52 eV, where its cross-section for each volume is 45 μm² per μm³ and ε is −2.7 + 8.1i for the polarisation that absorbs most. The sphere's plasmon needs ε₁ near −3.5 and a small ε₂.", "From 0.76 eV to 1.80 eV, ε₁ is negative for one polarisation and positive for another, and that is the widest of several such stretches. But to count as hyperbolic it has to be larger in size than ε₂ in both, and no such range is 0.05 eV wide. Within that stretch it comes nearest at 1.26 eV, where ε is 6.7 + 31i across c and −6.9 + 32i along c."]}, "run_times": {"this_property": ["r²SCAN single point with independent-particle optics (12 atoms, 242 k-points, 209 bands, k·p interpolation between the k-points): 3.7 min on 4 vCPUs (AMD EPYC)."]}}